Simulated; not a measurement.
{"formula": "CaTcIrSi2", "space_group": "I-4m2", "property": "Mössbauer parameters", "of": {"nucleus": "193Ir"}, "method": {"name": "r²SCAN", "program": "dft", "known_error": "These runs use's own PAW data, which differ from the ground state's."}, "notes": ["Spin–orbit coupling is left out, which can move the gradients at and beside Ir. In our tests it moved some heavy elements' by next to nothing, and Bi's in Bi₂Se₃ by over half."], "values": {"sites": {"Ir": {"isomer_shift_mm_per_s": 0.12, "quadrupole_splitting_mm_per_s": 4.65, "Vzz_1e21_V_per_m2": 30.2, "asymmetry": 0, "Vzz_axis": "along c"}}}, "structure": {"cell": {"a": 4.204, "c": 9.694}, "sites": [["Ca", "2a", 0, 0, 0], ["Tc", "2c", 0, 0.5, 0.25], ["Ir", "2d", 0, 0.5, 0.75], ["Si", "4e", 0, 0, 0.3669]], "relaxed_in": "r²SCAN", "starting_structure": "a calculated one from the Alexandria database"}, "ground_state": {"method": "r²SCAN", "program": "dft", "energy_above_hull_meV_per_atom": 0, "magnetic_order": "none"}, "notes_on_the_results": {"notes": ["The parameters are for atoms at rest. Velocities are for the γ ray of 73 keV. The splitting has the sign of eQVzz, for the ground level's tabulated quadrupole moment Q of +751 mb (Stone, IAEA, INDC(NDS)-0833, 2021).", "By Löwdin's projections in the DFT code, Ir's d orbitals hold 8.17 electrons, and dxy + dx²−y² − (dxz + dyz)/2 − dz² is −0.18, with z along the axis of Vzz. These counts move charge from anions to cations, so they compare only between sites with like neighbours, and to about 0.03 electron. A positive imbalance makes Vzz more positive, but uneven p orbitals, which aren't counted, often outweigh it.", "The isomer shift is against Ir metal, from the density at the nucleus by a straight line that is fitted to the measured shifts of 7 sites. So few sites make the known error itself unsure, and five of them are complex ions, which we calculated in salts of our own choice."]}, "run_times": {"this_property": ["r²SCAN single point with electric field gradients (5 atoms, 4,800 k-points): 1.8 min on 4 vCPUs (Intel Xeon).", "r²SCAN single point with electric field gradients on a coarser k-mesh as a check (5 atoms, 2,025 k-points): 41 s on 4 vCPUs (Intel Xeon).", "r²SCAN single point (5 atoms, 1,125 k-points): 25 s on 4 vCPUs (Intel Xeon).", "Together these used 12 vCPU-minutes."]}}